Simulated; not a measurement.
{"formula": "ThPoS", "space_group": "Pnma", "property": "refractive index and optical absorption", "method": {"name": "r²SCAN+rVV10 by independent particles, moved to HSE06's gap, without excitons, local fields, phonons or spin–orbit coupling", "program": "dft", "known_error": "In our test on PbTe, whose gap spin–orbit coupling nearly closes, this method falsely made it a solar cell of 28% efficiency."}, "notes": ["If p, d or f levels of Po form a band edge, spin–orbit coupling mixes them, which can brighten a weak or forbidden transition, though not one that parity forbids, and can shrink the spread between polarisations.", "The onsets share the error of HSE06's gap. We have no test against measurement on compounds of Po or At, and in our tests on 56 of Tl, Pb or Bi, HSE06 without spin–orbit coupling missed the measured gap by 0.5 eV on average, and was usually too wide.", "The remaining notes are on the crystal's structure and ground state.", "Nearly all the compounds of Po from which the hull is built are copies of like elements' compounds, so a missing competing phase is likelier than usual.", "Without spin–orbit coupling, the gap in r²SCAN+rVV10 of a compound of Pb, Bi or Po can be far wider than the real one, as it is in PbTe and Bi₂Te₃.", "With spin–orbit coupling a gap in r²SCAN+rVV10 is usually too narrow, so it needn't be nearer the real one than the gap without."], "caution": "Some of these results are doubtful; see the notes after them.", "values": {"refractive_index_at_long_wavelengths": 3.47, "electronic_permittivity": 12.1, "refractive_index_at_589_nm": 4.2, "refractive_index_at_589_nm_by_polarisation": {"along a": 4.12, "along b": 4.3, "along c": 4.17}, "birefringence_at_long_wavelengths": 0.109, "birefringence_at_589_nm": 0.181, "abbe_number": null, "onset_of_direct_absorption_at_1_per_μm_eV": 1.06, "onset_above_band_gap_eV": 0.43, "onset_of_direct_absorption_at_10_per_μm_eV": 2.13, "direct_absorption_at_589_nm_per_μm": 9.1, "efficiency_of_an_ideal_solar_cell_0.5_μm_thick_by_direct_absorption_percent": 13.9}, "structure": {"cell": {"a": 7.971, "b": 4.53, "c": 9.123}, "sites": [["Th", "4c", 0.2056, 0.25, 0.1194], ["Po", "4c", 0.4743, 0.25, 0.8372], ["S", "4c", 0.3532, 0.25, 0.4312]], "relaxed_in": "r²SCAN+rVV10", "starting_structure": "a guess, made by putting other elements into another crystal's structure, with its cell estimated from like compounds, by learned potentials and a fit to DFT's volumes"}, "ground_state": {"method": "r²SCAN+rVV10", "program": "dft", "energy_above_hull_meV_per_atom": 0, "magnetic_order": "none"}, "notes_on_the_results": {"notes": ["Spin–orbit coupling takes much of HSE06's gap, so this spectrum, which lacks it, may be far from the real one.", "Every transition is moved up by 0.23 eV, which makes the least direct gap 0.64 eV, as in HSE06. That is also its band gap, to within 0.02 eV.", "The transition across r²SCAN+rVV10's least direct gap, at Γ, is forbidden or nearly so: its Kane energy 2|p|²/m is under 0.01 eV. The first transition at that point whose mean Kane energy is 1 eV or more lies 1.48 eV higher.", "Direct absorption that is under 1 per μm, but can still matter in a thick piece, begins at the least direct gap of 0.64 eV.", "Some polarisation reaches 1 per μm at 1.03 eV, and at 1.37 eV all of them do, a spread of 0.34 eV. By axis, it is first reached at 1.03 eV along a, 1.05 eV along b and 1.37 eV along c. In between, the strongest absorption falls back to 1.2 per μm, at 1.37 eV.", "Up to 8 eV, the mean ε₂, smoothed by 0.1 eV, has peaks of 16 at 3.5 eV and 15 at 4.3 eV.", "Light of 589 nm lies above the direct gap, so the index there is the real part of a complex one, which we haven't tested and which can change fast with the wavelength. The mean index rises by 0.2079 from 656 to 486 nm, for an Abbe number of 15.4, which doesn't count, since the crystal absorbs at or near those wavelengths.", "Sunlight (AM1.5G) offers 61.2 mA/cm² above the band gap of 0.63 eV, of which a film 500 nm thick on a mirror, with no reflection at its front, absorbs 42.6. With only the radiative loss of a perfect absorber with that gap, a film's efficiency would be 13.9%.", "Spin–orbit coupling, which is left out, narrows the least direct gap by 0.43 eV, and may move the onsets by as much. The absorption at 589 nm could then be much stronger. A solar cell's efficiency could be far from this one.", "Spin–orbit coupling may invert these bands, which would make this spectrum's edge false.", "The remaining notes are on the crystal's structure and ground state.", "Spin–orbit coupling takes the ground state's density of states at the Fermi level from 0.00 to 0.02 per eV per atom."]}, "run_times": {"this_property": ["HSE06 single point with band energies (12 atoms, 54 k-points, bands at 2 k-points): 59 s on 16 vCPUs (Intel Xeon).", "r²SCAN+rVV10 single point with independent-particle optics, 2 runs (12 atoms, 108 k-points): 72 s (1 k-point for the optics, 64 empty bands) and 31 min (107 empty bands, k·p interpolation between the k-points) on 4 vCPUs (Intel Xeon).", "Together these used 2.4 vCPU-hours."]}}